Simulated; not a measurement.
{"formula": "ScPdGe", "space_group": "P-62m", "property": "relaxed structure and formation energy", "method": {"name": "r²SCAN", "program": "dft", "known_error": "On alloys and other crystals with few anions or none in our tests, it missed measured formation enthalpies by 0.05 eV per atom and volumes by 1.5% on average."}, "notes": ["A learned potential took the relaxation's first steps, and DFT finished it. No distortion of lower symmetry was looked for, except any that an order of spins or orbitals brings, so the crystal may be unstable against one.", "The hull is built from a list of measured and predicted phases of these elements, in the same method. Most of those were relaxed by a learned potential and then loosely by DFT, which in a few left the potential's cell as it was.", "In our tests the cohesive energies of 22 transition metals missed by 0.4 eV per atom on average, and a compound carries its elements' errors in proportion.", "The states at the Fermi level are averaged over about 0.1 eV.", "A label such as Ge1 counts that element's sites, in the structure's order."], "structure": {"cell": {"a": 6.71, "c": 3.946}, "sites": [["Sc", "3f", 0.4231, 0, 0], ["Pd", "3g", 0.7515, 0, 0.5], ["Ge", "1a", 0, 0, 0], ["Ge", "2d", "1/3", "2/3", 0.5]], "relaxed_in": "r²SCAN", "before_relaxation": {"source": "a calculated one from the Materials Project", "space_group": "P-62m", "cell": {"a": 6.729, "c": 3.938}, "sites": [["Sc", "3f", 0.4234, 0, 0], ["Pd", "3g", 0.7512, 0, 0.5], ["Ge", "1a", 0, 0, 0], ["Ge", "2d", "1/3", "2/3", 0.5]]}}, "values": {"formation_energy_eV_per_atom": -0.974, "energy_above_hull_meV_per_atom": 0, "cohesive_energy_eV_per_atom": 4.98, "band_gap_eV": 0.0, "states_at_fermi_level_per_eV_per_atom": 0.59, "unenhanced_sommerfeld_coefficient_mJ_per_K2_per_mol_of_atoms": 1.38, "density_g_per_cm3": 7.25, "volume_Å3_per_atom": 17.09, "magnetic_order": "none", "dimensions_of_bonding": 3, "is_polar": false, "nearest_neighbours_Å": {"Pd–Ge": 2.57, "Sc–Ge": 2.81}, "neighbours": {"Sc": "5 Ge (4 at 2.81 and 1 at 2.84 Å), 6 Pd (2 at 2.96 and 4 at 3.16 Å) and 4 Sc at 3.47 Å", "Pd": "4 Ge (2 at 2.57 and 2 at 2.58 Å), 2 Pd at 2.89 Å and 6 Sc (2 at 2.96 and 4 at 3.16 Å)", "Ge1": "6 Pd at 2.58 Å and 3 Sc at 2.84 Å", "Ge2": "3 Pd at 2.57 Å and 6 Sc at 2.81 Å"}, "shortest_distances_of_other_pairs_Å": {"Ge–Ge": 3.87}, "lowest_mixture_of_other_formulas": [{"formula": "Sc5Pd4Ge6", "space_group": "Immm", "share_of_atoms": 0.833, "formation_energy_eV_per_atom": -0.916, "structure_is_by_analogy": true}, {"formula": "Sc3Pd5", "space_group": "Cmcm", "share_of_atoms": 0.089, "formation_energy_eV_per_atom": -0.917, "structure_is_from": "OQMD"}, {"formula": "Sc2Pd5", "space_group": "Pnma", "share_of_atoms": 0.078, "formation_energy_eV_per_atom": -0.899, "structure_is_by_analogy": true}], "energy_above_that_mixture_meV_per_atom": -59}, "measured": ["The measured superconducting critical temperature is 0.9 K, by resistivity and heat capacity, on a polycrystal (Shinoda et al., arXiv:2312.06045, 2023).", "The measured Sommerfeld coefficient is 6.4 mJ/K² per mole of formula units, from 1 to 5 K, from the heat capacity, on a polycrystal (Shinoda et al., arXiv:2312.06045, 2023).", "Measured: Sommerfeld coefficient 2.13 mJ/(K² mol of atoms) (from 1 to 5 K, from the heat capacity, on a polycrystal)."], "notes_on_the_results": {"notes": ["The formation energy is relative to hcp Sc (ferromagnetic in r²SCAN, unlike the real metal; the moments lower it by about 40 meV per atom), fcc Pd (ferromagnetic in r²SCAN, unlike the real metal; the moments lower it by about 10 meV per atom) and diamond Ge.", "Learned potentials relaxed some other structures of this formula and put them higher, and DFT didn't calculate them, so one may still be lower. The nearest are in space groups Pnma and Imm2, and are estimated to lie about 5 and 10 meV per atom higher.", "The relaxed crystal is itself among the listed phases, one from the Materials Project, and the Materials Project or the COD lists a sample in its space group.", "No lower state came from starting with parallel or opposed spins."]}, "run_times": {"relaxation_and_ground_state": ["r²SCAN single point, 11 runs: from 7 s (9 atoms, 243 k-points, light settings) to 2.2 min (9 atoms, 243 k-points, spin-polarised, light settings) on 4 vCPUs (AMD EPYC), summing to 6.5 min.", "r²SCAN single point, 3 runs (18 atoms, spin-polarised, light settings): from 26 s (180 k-points) to 3.0 min (162 k-points) on 16 vCPUs (AMD EPYC), summing to 3.9 min.", "r²SCAN relaxation (9 atoms, 360 k-points, 4 steps): 36 s on 4 vCPUs (AMD EPYC).", "r²SCAN single point with band energies (9 atoms, 360 k-points, bands at 144 k-points): 8 s on 16 vCPUs (AMD EPYC).", "Together these used 93 vCPU-minutes."]}}